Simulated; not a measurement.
{"step": "SiI3OC(CH3)(CHC(CH3)(O))* → SiI2OC(CH3)(CHC(CH3)(O))* + I*", "face": "CoSi₂(111)", "about": "Part of a network of reactions for the thermal atomic layer deposition of CoSi2 on itself. The slab was cut from the crystal at rev-vdW-DF2's lattice (a = 5.349 Å), and is 10.7 Å thick, with its lowest 50% of atoms held and Si outermost. In rev-vdW-DF2 it had the lowest surface energy of 18 endings of 9 low-index faces that aren't polar, each in its smallest cell, at chemical potentials midway between those of the film's equilibria with its two neighbouring solids. In rev-vdW-DF2's tests of this slab with Cl, CO and an adatom, a finer k-mesh than the energies' moved an energy of adsorption by up to 0.02 eV (1.6%), a wider cell (where the site was the same) by 0.01 eV (1.2%), and more held layers by 0.09 eV (7.5%), where the percentages are of those energies' mean size.", "method": "Plane-wave PAW DFT in our DFT code. rev-vdW-DF2 made the structures and vibrations, from starts that learned potentials proposed, and r²SCAN+rVV10, optB88-vdW and RPBE are single points on those structures. optB88-vdW is close kin to rev-vdW-DF2, so their agreement shows little, and RPBE has no dispersion, so it binds large fragments too weakly. A star marks what is adsorbed. Each fragment is alone in its cell on a clean face, where a film that grows is crowded and rough. Energies are electronic, with no zero-point energy unless they say so. The slab is Co48Si96, with its lowest 72 atoms held, in a cell of 1.49 nm² by 30 Å, with a dipole correction. Its k-mesh is 2×2 shifted for structures and 3×3 shifted for energies, which are extrapolated from a Gaussian smearing of 0.2 eV. Each energy had a search for lower electronic states. rev-vdW-DF2's also tested for a magnet, and the other methods have spin only where it found one. Wavenumbers are with the slab held still, so by the reduced mass the stretch of a bond to one of its atoms is too low, by up to about half where that atom is much the lighter. Reactants and products are each at their lowest found, and apart, from runs that aren't among those timed here. For a metal complex that any cycle doses, a whole silane, H2, O2, O3 and N2O, that is only among the forms in which it lands from the gas. Free molecules and solids were relaxed in rev-vdW-DF2 too, in cells and meshes of their own, and each method has one cutoff for them and the slab. Atoms count as bonded within 1.22 times the sum of their covalent radii plus 0.1 Å, and hollows of different stacking aren't told apart.", "search": "The learned potential PET-MAD began 18 scans and 40 guesses with the bonds half made, and refined the lowest, which it also tried at 24 other places. Another learned potential climbed from 32 copies of the lowest tops. DFT tried 4 of the lowest paths, and a lower one may exist. Moves between sites and conformers are taken to be faster than the step. One calculator jumped between all these structures, which is the likely cause of any warning on its trajectory's energy.", "known_errors": ["Against 15 barriers of small molecules on Ru, Rh, Ir and NiAl, derived from measurements (three are those of functionals that match molecular beams, one of them RPBE), the mean absolute error was 0.41 eV (46% of the mean size) in rev-vdW-DF2, 0.50 (55%) in r²SCAN+rVV10, 0.35 (39%) in optB88-vdW and 0.16 (18%) in RPBE. On average rev-vdW-DF2 put the 7 from the gas 0.56 eV (77%) too low, the 5 splittings on the surface 0.29 eV (31%) too low and the 3 recombinations 0.28 eV (22%) too high. In rev-vdW-DF2, 29 differences between them of over 0.2 eV (0.87 on average) were 58% off, and 86% had the right sign. So rev-vdW-DF2 missed our pass mark (0.2 eV and 25%, with differences under 50% off and 85% right in sign). RPBE met it. Trends between faces are barely tested. No measured case had a halogen, a precursor or a large ligand, or was on Mo or a silicide.", "A random 162 steps were searched again on PET-MAD alone, about three times as hard and from another seed. In rev-vdW-DF2 its top was over 0.1 eV lower (about 14% of a typical barrier) in 24, and that much higher in 11. Only 10 of the lower ones were converged saddles that lead to the products, and those were at most 0.5 eV lower.", "As a test of the program alone, VASP made r²SCAN+rVV10 single points on the same structures for 1099 steps of smaller fragments without spin. Its barriers differed from our DFT code's by a mean 0.004 eV (0.6% of their mean size), and by at most 0.03."], "outcome": "The top is a saddle that was converged on DFT's forces, with a negative curvature along its mode. DFT relaxations from its two sides gave the structures before and after it. Those could stop at 0.05 eV/Å, so either may be a shelf and no true minimum.", "top_above_the_reactants_eV": {"rev-vdW-DF2": 0.38, "r²SCAN+rVV10": 0.4, "optB88-vdW": 0.49, "RPBE": 0.59, "range": "0.21 eV, 45% of their mean size (0.11 eV without RPBE)"}, "top_above_the_free_molecule_eV": {"rev-vdW-DF2": -1.01, "r²SCAN+rVV10": -1.35, "optB88-vdW": -0.98, "RPBE": 1.23, "range": "2.58 eV, 226% of their mean size (0.37 eV without RPBE)", "signs": "differ, but only by RPBE's"}, "reaction_energy_eV": {"rev-vdW-DF2": -1.63, "r²SCAN+rVV10": -1.86, "optB88-vdW": -1.41, "RPBE": -1.31, "range": "0.55 eV, 35% of their mean size (0.45 eV without RPBE)", "signs": "agree"}, "rates": {"about": "By transition-state theory, at kT/h over the highest in free energy of the top and the two sides, with no tunnelling, diffusion or count of equivalent paths. Where two fragments meet, a constant is per site, and is to be multiplied by both coverages. The adsorbate's atoms vibrate harmonically on a rigid slab, with imaginary modes and those under 50 cm⁻¹ raised to that, which understates the entropy of what is loosely bound.", "°C": [200, 300, 400], "forward": {"rev-vdW-DF2_zero_point_change_to_the_top_eV": -0.02, "rev-vdW-DF2_prefactor_over_the_top_at_300_°C_per_s": "7.6e+12", "log10_rate_constant_per_s": {"rev-vdW-DF2": [8.9, 9.7, 10.2], "r²SCAN+rVV10": [8.8, 9.6, 10.1], "optB88-vdW": [7.8, 8.7, 9.3], "RPBE": [6.7, 7.8, 8.6], "range": [2.2, 1.9, 1.6], "range_without_RPBE": [1.1, 1.0, 0.9]}}, "backward": {"rev-vdW-DF2_zero_point_change_to_the_top_eV": -0.01, "rev-vdW-DF2_prefactor_over_the_top_at_300_°C_per_s": "4.9e+12", "log10_rate_constant_per_s": {"rev-vdW-DF2": [-8.7, -5.0, -2.3], "r²SCAN+rVV10": [-11.3, -7.1, -4.1], "optB88-vdW": [-7.5, -4.0, -1.5], "RPBE": [-7.5, -4.0, -1.5], "range": [3.8, 3.1, 2.6], "range_without_RPBE": [3.8, 3.1, 2.6]}}, "from_the_gas": {"about": "Of an ideal gas that is trapped at every collision, and then either leaves or takes this step, on 15 sites a nm².", "collisions_per_site_and_s_at_10_Pa": [3600.0, 3300.0, 3000.0], "log10_chance_per_collision": {"rev-vdW-DF2": [0.0, 0.0, -0.3], "r²SCAN+rVV10": [0.0, 0.0, 0.0], "optB88-vdW": [0.0, 0.0, -0.4], "RPBE": [-20.8, -18.4, -16.7], "range": [20.8, 18.4, 16.7], "range_without_RPBE": [0.0, 0.0, 0.4]}}}, "in_rev-vdW-DF2": {"apart": {"SiI3OC(CH3)(CHC(CH3)(O))*": "C to 1 Co and 1 Si; O to 1 Si; C to 1 Co; C to 1 Si", "SiI2OC(CH3)(CHC(CH3)(O))*": "O to 1 Si; C to 1 Co; C to 1 Si; Si to 1 Co and 3 Si; I to 1 Si (×2)", "I*": "I to 1 Co and 1 Si"}, "along_the_path": {"before": {"eV_against_the_top_on_the_structures_mesh": -0.35, "parting_Si15–I18_Å": 2.46, "bonded": "O to 1 Si; C to 1 Co and 1 Si; C to 1 Si"}, "top": {"eV_against_the_top_on_the_structures_mesh": 0.0, "parting_Si15–I18_Å": 2.73, "bonded": "O to 1 Si; C to 1 Co; C to 1 Si; I to 1 Co and 1 Si"}, "after": {"eV_against_the_top_on_the_structures_mesh": -1.1, "parting_Si15–I18_Å": 3.57, "bonded": "O to 1 Si; C to 1 Co and 1 Si; C to 1 Si; Si to 1 Si; I to 1 Si; I to 1 Co and 1 Si"}}, "at_the_top": {"bonds_to_the_slab_Å": {"O6–Si(s)": [1.75], "C7–Co(s)": [2.24], "C9–Si(s)": [1.98], "I18–Co(s)": [2.67], "I18–Si(s)": [2.82]}, "own_bonds_Å": {"C1–C5": 1.49, "C5–O6": 1.35, "C5–C7": 1.41, "C7–C9": 1.5, "C9–C10": 1.52, "C9–O14": 1.42, "O14–Si15": 1.63, "Si15–I16": 2.52, "Si15–I17": 2.51, "Si15–I18": 2.73}, "bader_charge_e": -1.34, "bader_charges_e": {"C1": 0.02, "C5": 0.54, "O6": -1.3, "C7": -0.16, "C9": -0.0, "C10": 0.02, "O14": -1.39, "Si15": 1.65, "I16": -0.43, "I17": -0.37, "I18": -0.17}, "work_function_eV": {"clean": 5.15, "with_it": 4.74}, "d_band_centre_of_the_bonded_atoms_when_clean_eV": -1.25, "largest_move_of_a_slab_atom_Å": 0.27, "wavenumbers_cm-1": "58i 25 27 35 48 50 63 80 91 102 116 122 138 167 195 228 237 243 274 289 313 335 356 405 463 518 590 635 664 807 894 958 967 984 1003 1030 1083 1166 1188 1309 1350 1353 1393 1411 1423 1434 1467 2925 2929 2970 2985 3000 3023 3091", "structure_Å": "C1 0.00 0.00 2.94; H2 -0.48 0.97 3.10; H3 0.38 -0.37 3.91; H4 -0.73 -0.74 2.58; C5 1.16 0.07 2.01; O6 1.68 -1.15 1.71; C7 1.93 1.18 1.61; H8 2.98 0.91 1.43; C9 1.82 2.64 1.95; C10 2.86 3.13 2.95; H11 2.84 4.23 3.01; H12 2.65 2.72 3.95; H13 3.86 2.83 2.64; O14 0.50 2.95 2.34; Si15 -0.42 4.10 3.04; I16 -0.70 3.41 5.44; I17 0.47 6.44 3.21; I18 -2.82 3.23 2.09; Si(s) 2.09 -1.14 0.01; Co(s) 1.03 0.92 -0.42; Si(s) 2.11 3.02 0.03; Co(s) -2.28 2.85 -0.49; Si(s) -4.62 2.82 -0.04"}}, "notes": ["SiI3OC(CH3)(CHC(CH3)(O))* is taken as it lands from the gas, with no full bond from its Si to the slab. A form with one may be much lower, and may be the one in which it lands on another face.", "Whatever has over nine atoms other than H is in a wider cell than the rest. Each energy is taken against its own cell's clean slab.", "In RPBE the reactant lies above the free molecule at this structure, so that method's rates here mean little."], "run_times": ["a search for a fragment's poses with the learned potential PET-MAD (162 atoms): 1,847 s on 16 vCPUs (AMD EPYC).", "a search for a step's saddles with the learned potential PET-MAD (162 atoms): 3,989 s on 16 vCPUs (Intel Xeon).", "rev-vdW-DF2 search for a saddle and its ends in our DFT code, with the learned potential PET-MAD choosing the steps, 2 runs (162 atoms): 875 to 1,820 s each on 16 vCPUs (AMD EPYC).", "rev-vdW-DF2 relaxation of a slab in our DFT code (144 atoms): 66 s on 16 vCPUs (AMD EPYC).", "rev-vdW-DF2 single point on a slab in our DFT code, with a search for lower electronic states, 3 runs (144 to 162 atoms): 41 to 835 s each on 16 vCPUs (AMD EPYC).", "r²SCAN+rVV10 single point on a slab in our DFT code, with a search for lower electronic states, 2 runs (144 to 162 atoms): 256 to 304 s each on 16 vCPUs (AMD EPYC).", "optB88-vdW single point on a slab in our DFT code, with a search for lower electronic states, 2 runs (144 to 162 atoms): 76 to 102 s each on 16 vCPUs (AMD EPYC).", "RPBE single point on a slab in our DFT code, with a search for lower electronic states, 2 runs (144 to 162 atoms): 65 to 81 s each on 16 vCPUs (AMD EPYC).", "searches for saddles and their ends with a learned potential, and not DFT (162 atoms): 28 s on one shared H100.", "rev-vdW-DF2 force constants of an adsorbate by finite differences in our DFT code, 3 runs (162 atoms): 1,036 to 1,722 s each on 16 vCPUs (AMD EPYC, Intel Xeon)."]}